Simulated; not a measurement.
{"formula": "NaClF6", "space_group": "C2/m", "property": "spin–orbit splittings at the band edges", "method": {"name": "r²SCAN with spin–orbit coupling", "program": "dft", "known_error": "In our tests on 11 semiconductors with no atom heavier than tellurium, r²SCAN's split-off energies were typically 5% under the measured ones (in Carrier and Wei, arXiv:cond-mat/0403409), while its gaps are usually too narrow, and its spin splittings have had only one test against measurement (Sakano et al., arXiv:1205.3005)."}, "notes": ["The bands, and so the gap, were made self-consistent with spin–orbit coupling, with no atom moved.", "The crystal has an inversion, which with time reversal keeps every level twofold, so no band's spins are split.", "Coordinates of k are in the reciprocal axes of the conventional cell.", "The remaining notes are on the crystal's structure and ground state.", "The gap of a halide in r²SCAN+rVV10 is typically 25 to 35% too narrow, by our tests."], "structure": {"cell": {"a": 5.562, "b": 7.825, "c": 4.739, "beta": 102.2}, "sites": [["Na", "2a", 0, 0, 0], ["Cl", "2d", 0, 0.5, 0.5], ["F", "4i", 0.2348, 0, 0.6538], ["F", "8j", 0.1449, 0.3404, 0.753]], "relaxed_in": "r²SCAN+rVV10", "starting_structure": "a calculated one from the Alexandria database"}, "values": {"r²SCAN_gap_without_the_coupling_eV": 3.22, "r²SCAN_gap_with_the_coupling_eV": 3.21, "valence_top_at": "near k = (0.67, 0, 0.19)", "conduction_bottom_at": "zone-boundary point k = (0, 0, 0.5)", "valence_spin_splitting_meV": 0, "valence_spin_splitting_coefficient_α_eV_Å": 0, "conduction_spin_splitting_meV": 0, "conduction_spin_splitting_coefficient_α_eV_Å": 0}, "ground_state": {"method": "r²SCAN+rVV10", "program": "dft", "energy_above_hull_meV_per_atom": 52, "magnetic_order": "none"}, "notes_on_the_results": {"notes": ["Without the coupling, neither edge is a threefold level that lies clear of the other bands, so no split-off energy is given."]}, "run_times": {"this_property": ["r²SCAN single point, 2 runs (8 atoms): 5 s (96 k-points) and 20 s (392 k-points) on 4 vCPUs (Intel Xeon).", "r²SCAN single point with band energies, 3 runs (8 atoms, 96 k-points): from 9 s (bands at 41 k-points) to 12 s (bands at 178 k-points) on 4 vCPUs (Intel Xeon), summing to 30 s.", "r²SCAN+SOC single point with band energies (8 atoms, 96 k-points, with a search for the band edges over many further k-points): 14 s on 16 vCPUs (Intel Xeon).", "Together these used 7.4 vCPU-minutes."]}}